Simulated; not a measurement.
{"reaction": "[Ce(OH)₄(H₂O)₃] + H⁺ + e⁻ ⇌ [Ce(OH)₃(H₂O)₃] + H₂O", "what": "Reduction of Ce(IV) with only water's ligands, at a net charge of 0, to Ce(III), with a proton for each electron", "about": "An equilibrium in water at 25 °C and infinite dilution, of the sort that decides what wet etches, cleans and polishes dissolve and keep in solution. A complex here has one central atom, and is given in its lowest form found, with whatever number of bound waters that has. Ions and ligands are crossed to fill series, so many of these species would really precipitate, polymerise or react further, or form too slowly to be seen, and none of that is considered.", "series": ["Reduction of M(IV) with only water's ligands, at a net charge of 0, to M(III), with a proton for each electron", "Reduction of Ce(IV) with only water's ligands, at a net charge of q, to Ce(III), with a proton for each electron"], "method": {"solvent": "There are two models of the water, both inside a continuum. The fuller one gives each solute 12 explicit outer waters, beyond any that are bound to its centre. The other has no outer waters. The continuum has no hydrogen bonds, and hydrates small or highly charged ions too weakly, so without outer waters a reaction that neutralises charge is often too favourable by many powers of ten.", "structures": "The learned potential OrbMol-v2, with a cheap continuum and corrections from DFT, searched the number of bound waters, the donors, the protons' places, the shape and the conformation. The lowest forms were then relaxed in B3LYP-D4 by PySCF, in C-PCM water with SMD's radii, with def2-SVP on H to F, def2-TZVP on heavier atoms (less the main groups' f functions), and diffuse functions on N, chalcogens and halogens. They were ranked by their free energy in ωB97M-V, the main method, less 8 kJ/mol for each bound water, which is our estimate of its gain from outer waters. The lowest was given outer waters, as were any close second and any likely form with one or two more bound waters, which may last only among outer ones. The lowest of those was then taken, by that method and the potential's vibrations, or by DFT's own where those were in doubt. It's used in every method. The model with no outer waters uses the form from which that cluster was begun, which needn't be its own lowest. Except under its clusters, a species is described below as it is with no outer waters.", "outer_waters": "The learned potential searched about 250 arrangements of the outer waters on that form, and B3LYP-D4 relaxed the whole of the likeliest cluster in which the solute keeps its protons and ligands. Its vibrations are from one-sided differences of DFT's forces, less the potential's estimate of their anharmonic error. A solute X has the chemical potential of X(H₂O)₁₂, less that of (H₂O)₁₂ at a twelfth of the liquid's concentration. One minimum so stands for the liquid's many arrangements. Bound waters may come off as it relaxes, which leaves more than 12 outer ones, and those further ones are subtracted at water's own chemical potential. The solute's conformation isn't searched again among the waters, so it may keep an inner hydrogen bond that they would really open. A free ligand, or an ion with only water's ligands, usually has the mean of two or three independent searches. Any CCSD(T) value with outer waters is ωB97M-V's, plus what CCSD(T) changes in the reaction without them, in which each proton is for this counted as H₃O⁺ less H₂O. There is none if a species has another form among the waters.", "free_energies": "All methods share the terms for nuclear motion: a rigid rotor with B3LYP-D4's unscaled harmonic vibrations, from differences of its forces, with Grimme's free-rotor entropy for modes under about 100 cm⁻¹. Small imaginary wavenumbers, which waters' nearly free turns often give, count as real. The terms include the spin's multiplicity and the symmetry number, which for a complex and its clusters is that of its donors on the nearest ideal polyhedron, halved if it's chiral and its ligand isn't. A linear complex has the whole molecule's, if that is larger. Other forms, conformers and orbital degeneracy aren't counted. Solutes are at 1 mol/L, and water is the pure liquid.", "stand_ins": "So it searched again, with a closed-shell element standing in for the centre, for the outer waters of [Ce(OH)₄(H₂O)₃], and for the forms and outer waters of [Ce(OH)₃(H₂O)₃]. DFT relaxed both results with the real element, and the second was taken if it was clearly lower or a new form.", "further_searches": "The outer waters of [Ce(OH)₃(H₂O)₃] were searched three more times than usual, since its first result was in doubt, and it has the mean of the clusters that are given below.", "energies": "Final energies are single points by PySCF, in the def2-TZVPD basis with density fitting, in SMD's continuum of water at 25 °C, with SMD18's radii for Br and I and at least 2 Å for each metal. Elements past Kr have def2's scalar-relativistic core potentials, and there is no other relativity, no spin–orbit coupling and no counterpoise correction. The second continuum is C-PCM, with 1.2 times the van der Waals radii (1.32 Å for H, and at least 2.4 Å for metals) and no surface tensions. The values in a vacuum are on the same structures. There most ions with two or more negative charges don't bind their last electrons, which only the basis holds in. Ce has def2-TZVP, with no diffuse functions. Open shells are unrestricted. Several fillings of the centre's open shell were tried where its levels lie close. ", "water": "With outer waters, a water molecule's chemical potential is the step from (H₂O)₁₂ to (H₂O)₁₃, by the means of about 16 searches of each. Without them, it's that of one molecule in the continuum, at 55.34 mol/L.", "electrons": "The electron is at the standard hydrogen electrode, with H₂ gas at 1 bar calculated in the same method.", "properties": "Charges, spins and Wiberg's bond orders are of ωB97M-V's orbitals in SMD, in intrinsic atomic orbitals that are built on the free atoms' Hartree–Fock orbitals. The frontier levels are that calculation's too, where the lowest empty one is often a diffuse state, and the dipole is about the centre of mass.", "tests": "Of 464 species that were searched again with twice the starts, 13 came out over 14 kJ/mol lower with outer waters, which is 2.5 powers of ten in a constant, and 13 as much higher. The largest fall was 25 kJ/mol. Of 925 searches of outer waters on ions that had several, 1 ended over 25 kJ/mol above their middle one, or the lower of two. Such a stray is left out, but wouldn't be noticed in a complex with a ligand, which nearly always has only one. In 189 reactions with no outer waters, ωB97M-V/def2-QZVPPD was 2.9 kJ/mol from the main method on average (4.2% of their free energies' mean size). In 189 reactions with no outer waters, ωB97M-V by Psi4 was 0.9 kJ/mol from the main method on average (1.3% of their free energies' mean size).", "runs": "The runs below include those on rival forms, whose warnings needn't apply to the forms that are used."}, "results": [{"model": "with 12 outer waters", "equation": "[Ce(OH)₄(H₂O)₃] + H⁺ + e⁻ ⇌ [Ce(OH)₃(H₂O)₃] + H₂O", "known_error": "Against 76 potentials that were measured, or follow from measured constants, ωB97M-V's values with 12 outer waters were 0.20 V off on average (34% of their mean size), with a mean error of +0.12. The other methods' average misses were: PBE0-D3(BJ) 0.19, r²SCAN-D4 0.31, CCSD(T) 0.08 (on 12). Between like-charged cases that differ only in the ion or the ligand, the 104 changes were off by 35% of their measured mean size, and 96% of the 83 of 0.2 V or more had the right sign. Within one oxidation state, the 46 changes were off by 14% of their measured mean size, and 100% of the 35 of 0.2 V or more had the right sign. The check of ωB97M-V, whose marks were 0.3 V, 50% and 85%, was passed. For the 4 with this case's charges, the mean error was +0.08. For the 3 with this ion, the mean error was +0.38. For the 47 with only water's ligands, the mean error was +0.14, with a standard deviation of 0.27.", "scatter": "Independent searches of one solute's outer waters scatter by about 6 kJ/mol, which here is a standard deviation of about 0.05 in the value.", "standard potential against the hydrogen electrode, in V": {"ωB97M-V": 1.21, "PBE0-D3(BJ)": 1.38, "r²SCAN-D4": 0.33}, "agreement": "The 3 methods agree in sign, and span 1.05, or 87% of ωB97M-V's value. They share the structures and the model of the water, whose errors aren't in that spread."}, {"model": "with no outer waters", "equation": "[Ce(OH)₄(H₂O)₃] + H⁺ + e⁻ ⇌ [Ce(OH)₃(H₂O)₃] + H₂O", "known_error": "Against 76 potentials that were measured, or follow from measured constants, ωB97M-V's values with no outer waters were 0.47 V off on average (83% of their mean size), with a mean error of +0.43. The other methods' average misses were: PBE0-D3(BJ) 0.36, r²SCAN-D4 0.27, LC-ωPBE-D3(BJ) 0.44, CCSD(T) 0.29 (on 12). Between like-charged cases that differ only in the ion or the ligand, the 104 changes were off by 29% of their measured mean size, and 99% of the 83 of 0.2 V or more had the right sign. Within one oxidation state, the 46 changes were off by 18% of their measured mean size, and 100% of the 35 of 0.2 V or more had the right sign. The check of ωB97M-V, whose marks were 0.3 V, 50% and 85%, was missed. For the 4 with this case's charges, the mean error was +0.25. For the 3 with this ion, the mean error was +0.79. For the 47 with only water's ligands, the mean error was +0.43, with a standard deviation of 0.37.", "standard potential against the hydrogen electrode, in V": {"ωB97M-V": 1.14, "PBE0-D3(BJ)": 1.13, "r²SCAN-D4": 0.12, "LC-ωPBE-D3(BJ)": 1.55}, "agreement": "The 4 methods agree in sign, and span 1.43, or 125% of ωB97M-V's value. They share the structures and the model of the water, whose errors aren't in that spread.", "in_another_continuum": {"ωB97M-V in C-PCM": 1.01}}], "change_per_unit_of_pH_V": -0.059, "free_energy's_parts_kJ_per_mol, with H₂ as the reductant": {"ωB97M-V energy in a vacuum": -26.2, "ωB97M-V SMD solvation": -63.8, "B3LYP-D4 nuclear motion, with spin and symmetry": -19.6, "total with no outer waters": -109.6, "ωB97M-V change to the model with outer waters": -7.5, "total with 12 outer waters": -117.1}, "species": [{"species": "[Ce(OH)₄(H₂O)₃]", "spin": "singlet", "coordination_number": 7, "shape": "distorted pentagonal bipyramidal", "opposite_each_other": ["H₂O and OH", "H₂O and OH", "OH and OH"], "bonds_to_the_centre": [{"donor": "OH", "B3LYP-D4_lengths_Å": [2.192, 2.193, 2.195, 2.196], "ωB97M-V_bond_orders": [0.95, 0.97, 0.94, 0.97]}, {"donor": "H₂O", "B3LYP-D4_lengths_Å": [2.661, 2.664, 2.713], "ωB97M-V_bond_orders": [0.26, 0.26, 0.22]}], "ωB97M-V_charges_e": {"Ce": 1.27, "OH, on average": -0.42, "H₂O, on average": 0.14}, "most_positive_proton": {"on": "O", "ωB97M-V_charge_e": 0.427, "B3LYP-D4_bond_length_Å": 0.97}, "ωB97M-V_levels_eV": {"highest filled": -10.299, "lowest empty": -0.296}, "ωB97M-V_dipole_D": 11.7, "ωB97M-V_SMD_solvation_energy_kJ_per_mol": -232.4, "B3LYP-D4_zero_point_energy_kJ_per_mol": 306.0, "symmetry_number": 2, "searched": {"relaxations by the learned potential": 260, "constitutions ranked by DFT": 22, "forms that DFT began to relax": 7}, "other_forms": [{"form": "[Ce(OH)₄(H₂O)₂]", "spin": "singlet", "shape": "octahedral", "donors": {"OH": 4, "H₂O": 2}, "free_energy_above_it_with_no_outer_waters_kJ_per_mol": {"ωB97M-V": -19.3, "PBE0-D3(BJ)": -24.3, "r²SCAN-D4": -15.6, "LC-ωPBE-D3(BJ)": -25.6}}, {"form": "[Ce(OH)₄(H₂O)]", "spin": "singlet", "shape": "trigonal bipyramidal", "donors": {"OH": 4, "H₂O": 1}, "free_energy_above_it_with_no_outer_waters_kJ_per_mol": {"ωB97M-V": -10.3, "PBE0-D3(BJ)": -20.7, "r²SCAN-D4": -5.2, "LC-ωPBE-D3(BJ)": -21.4}}], "B3LYP-D4_harmonic_wavenumbers_cm⁻¹": "57 62 67 78 89 96 100 110 114 120 134 143 147 157 168 179 186 206 217 223 247 309 323 350 358 365 368 372 388 409 422 432 484 499 522 1554 1576 1587 3710 3761 3763 3791 3792 3806 3807 3824 3840 3843", "B3LYP-D4_atoms_Å": "Ce 0.000 0.000 0.000; O -0.721 -2.070 -0.116; O -0.113 2.660 -0.088; O 2.391 1.192 0.473; O 2.070 -1.533 0.669; O 0.870 0.139 -2.011; O -0.184 0.259 2.170; O -2.050 0.518 -0.579; H -1.059 0.385 2.569; H -2.283 1.369 -0.979; H -0.220 -2.792 0.292; H -0.983 3.005 0.165; H 0.531 -0.433 -2.717; H 2.312 -2.189 -0.003; H 2.688 1.742 -0.268; H 2.767 -0.854 0.634; H 2.405 1.779 1.246; H 0.514 3.089 0.515", "forms_compared_with_outer_waters": {"about": "Each is from its own search, and as DFT left it. Their free energies are by ωB97M-V and B3LYP-D4's vibrations, since the learned potential's were in doubt here.", "forms": [{"form": "[Ce(OH)₄(H₂O)₃]", "spin": "singlet", "shape": "pentagonal bipyramidal", "donors": {"OH": 4, "H₂O": 3}, "free_energy_kJ_per_mol": 0}, {"form": "[Ce(OH)₄(H₂O)₂]", "spin": "singlet", "shape": "octahedral", "donors": {"OH": 4, "H₂O": 2}, "free_energy_kJ_per_mol": 10}]}, "its_clusters_with_outer_waters": [{"hydrogen_bonds_given_to_the_outer_waters": 6, "hydrogen_bonds_taken_from_them": 7, "ωB97M-V_charge_on_them_e": -0.16, "B3LYP-D4_bonds_to_the_centre_Å": {"OH": [2.189, 2.212, 2.23, 2.242], "H₂O": [2.573, 2.663, 2.673]}, "ωB97M-V_chemical_potential_less_that_with_no_outer_waters_kJ_per_mol": -14.0}, {"hydrogen_bonds_given_to_the_outer_waters": 9, "hydrogen_bonds_taken_from_them": 5, "ωB97M-V_charge_on_them_e": 0.0, "B3LYP-D4_bonds_to_the_centre_Å": {"OH": [2.16, 2.203, 2.212, 2.288], "H₂O": [2.573, 2.644, 2.659]}, "ωB97M-V_chemical_potential_less_that_with_no_outer_waters_kJ_per_mol": 3.4}], "the_first_cluster's_B3LYP-D4_atoms_Å": "Ce 0.000 0.000 0.000; O -0.599 -2.053 -0.565; O -0.339 2.539 0.251; O 2.385 1.163 0.321; O 2.189 -1.338 -0.713; O 0.230 0.719 -2.098; O 0.423 -0.458 2.154; O -2.137 0.242 0.410; H -0.335 -0.688 2.713; H -2.681 0.730 -0.228; H 0.066 -2.662 -0.919; H -0.184 2.834 1.185; H 0.701 0.070 -2.664; H 2.096 -1.457 -1.690; H 2.378 1.972 -0.227; H 2.784 -0.577 -0.589; H 2.420 1.434 1.270; H 0.328 2.989 -0.305; O -2.335 1.495 2.891; H -2.276 1.058 2.008; H -1.534 2.055 2.940; O 4.247 -0.486 3.413; H 3.717 -1.137 2.887; H 5.014 -0.279 2.857; O 2.178 1.363 3.050; H 1.497 0.668 2.837; H 2.977 0.846 3.299; O 2.534 -2.177 2.070; H 2.651 -2.178 1.103; H 1.725 -1.613 2.181; O 1.609 -1.418 -3.374; H 2.256 -1.369 -4.093; H 0.885 -2.022 -3.692; O 1.629 2.976 -1.663; H 1.823 3.550 -2.418; H 1.147 2.178 -2.016; O -2.244 0.932 -3.138; H -2.189 1.484 -3.932; H -1.316 0.898 -2.775; O -0.443 -3.006 -4.111; H -0.439 -3.271 -5.042; H -1.306 -2.526 -3.978; O 0.013 3.121 2.869; H 0.052 4.049 3.198; H 0.859 2.695 3.115; O -2.790 -1.736 -3.635; H -2.999 -2.093 -2.738; H -2.613 -0.776 -3.489; O -3.089 -2.793 -1.099; H -2.153 -2.533 -0.853; H -3.655 -2.260 -0.520; O 0.071 5.720 3.803; H -0.820 6.101 3.856; H 0.556 6.320 3.214"}, {"species": "[Ce(OH)₃(H₂O)₃]", "spin": "doublet", "spins_tried": ["doublet"], "ωB97M-V_⟨S²⟩": 0.751, "coordination_number": 6, "shape": "distorted octahedral", "opposite_each_other": ["H₂O and OH", "H₂O and OH", "H₂O and OH"], "bonds_to_the_centre": [{"donor": "OH", "B3LYP-D4_lengths_Å": [2.248, 2.291, 2.297], "ωB97M-V_bond_orders": [0.82, 0.74, 0.73]}, {"donor": "H₂O", "B3LYP-D4_lengths_Å": [2.68, 2.689, 2.7], "ωB97M-V_bond_orders": [0.23, 0.23, 0.23]}], "ωB97M-V_charges_e": {"Ce": 1.31, "H₂O, on average": 0.13, "OH, on average": -0.56}, "ωB97M-V_spin_on_the_centre": 1.02, "most_positive_proton": {"on": "O", "ωB97M-V_charge_e": 0.424, "B3LYP-D4_bond_length_Å": 0.97}, "ωB97M-V_levels_eV": {"highest filled": -7.684, "lowest empty": 0.398}, "ωB97M-V_dipole_D": 16.13, "ωB97M-V_SMD_solvation_energy_kJ_per_mol": -265.4, "B3LYP-D4_zero_point_energy_kJ_per_mol": 263.5, "symmetry_number": 3, "searched": {"relaxations by the learned potential": 522, "constitutions ranked by DFT": 20, "forms that DFT began to relax": 18}, "other_forms": [{"form": "[Ce(OH)₃(H₂O)₂]", "spin": "doublet", "shape": "trigonal bipyramidal", "donors": {"OH": 3, "H₂O": 2}, "free_energy_above_it_with_no_outer_waters_kJ_per_mol": {"ωB97M-V": 1.1, "PBE0-D3(BJ)": -2.7, "r²SCAN-D4": -1.1, "LC-ωPBE-D3(BJ)": -2.8}}, {"form": "[Ce(OH)₃(H₂O)]", "spin": "doublet", "shape": "tetrahedral", "donors": {"OH": 3, "H₂O": 1}, "free_energy_above_it_with_no_outer_waters_kJ_per_mol": {"ωB97M-V": 4.3, "PBE0-D3(BJ)": -4.6, "r²SCAN-D4": 3.2, "LC-ωPBE-D3(BJ)": -5.0}}], "B3LYP-D4_harmonic_wavenumbers_cm⁻¹": "38i 23 37 50 51 61 69 73 81 82 88 96 102 122 149 165 184 187 193 198 205 220 238 245 299 318 325 340 354 420 1564 1568 1574 3763 3764 3764 3823 3829 3842 3842 3843 3869", "B3LYP-D4_atoms_Å": "Ce 0.000 0.000 0.000; O 1.021 1.632 -1.878; O 0.365 -1.612 -2.135; O -1.045 -1.761 1.027; O -2.052 0.581 -1.622; O 2.110 -0.161 0.759; O -0.819 1.738 1.259; H 0.379 2.266 -2.237; H 3.019 -0.131 1.076; H -2.409 1.479 -1.541; H -0.392 2.588 1.433; H -0.683 -2.576 1.401; H 0.521 -1.151 -2.974; H -0.372 -2.216 -2.317; H 1.772 2.175 -1.591; H -1.915 0.451 -2.574", "its_clusters_with_outer_waters": [{"hydrogen_bonds_given_to_the_outer_waters": 7, "hydrogen_bonds_taken_from_them": 6, "ωB97M-V_charge_on_them_e": -0.12, "B3LYP-D4_bonds_to_the_centre_Å": {"OH": [2.307, 2.326, 2.327], "H₂O": [2.659, 2.696, 2.702]}, "ωB97M-V_chemical_potential_less_that_with_no_outer_waters_kJ_per_mol": -9.4}, {"hydrogen_bonds_given_to_the_outer_waters": 7, "hydrogen_bonds_taken_from_them": 6, "ωB97M-V_charge_on_them_e": -0.21, "B3LYP-D4_bonds_to_the_centre_Å": {"OH": [2.304, 2.339, 2.393], "H₂O": [2.568, 2.622, 2.713]}, "ωB97M-V_chemical_potential_less_that_with_no_outer_waters_kJ_per_mol": -38.6}, {"hydrogen_bonds_given_to_the_outer_waters": 7, "hydrogen_bonds_taken_from_them": 5, "ωB97M-V_charge_on_them_e": -0.09, "B3LYP-D4_bonds_to_the_centre_Å": {"OH": [2.315, 2.329, 2.391], "H₂O": [2.582, 2.619, 2.646]}, "ωB97M-V_chemical_potential_less_that_with_no_outer_waters_kJ_per_mol": -18.8}, {"hydrogen_bonds_given_to_the_outer_waters": 7, "hydrogen_bonds_taken_from_them": 6, "ωB97M-V_charge_on_them_e": -0.15, "B3LYP-D4_bonds_to_the_centre_Å": {"OH": [2.327, 2.336, 2.367], "H₂O": [2.584, 2.626, 2.664]}, "ωB97M-V_chemical_potential_less_that_with_no_outer_waters_kJ_per_mol": -23.7}, {"hydrogen_bonds_given_to_the_outer_waters": 7, "hydrogen_bonds_taken_from_them": 7, "ωB97M-V_charge_on_them_e": -0.21, "B3LYP-D4_bonds_to_the_centre_Å": {"OH": [2.32, 2.333, 2.371], "H₂O": [2.632, 2.658, 2.678]}, "ωB97M-V_chemical_potential_less_that_with_no_outer_waters_kJ_per_mol": -18.7}], "the_first_cluster's_B3LYP-D4_atoms_Å": "Ce 0.000 0.000 0.000; O 1.212 1.510 -1.822; O 0.103 -2.149 -1.625; O -1.142 -1.408 1.459; O -1.708 0.452 -2.045; O 2.130 -0.037 0.887; O -0.784 1.949 0.999; H 0.689 2.313 -2.053; H 2.718 0.678 0.597; H -2.159 1.253 -1.669; H -0.201 2.678 1.254; H -0.845 -2.303 1.679; H 0.586 -1.758 -2.392; H -0.824 -2.296 -1.919; H 2.132 1.782 -1.585; H -1.364 0.734 -2.921; O -3.597 -1.457 0.454; H -3.434 -1.771 -0.458; H -2.679 -1.452 0.869; O 3.560 -2.143 0.147; H 2.998 -1.376 0.479; H 2.918 -2.867 -0.028; O -2.624 -2.069 -2.158; H -2.436 -1.098 -2.227; H -3.084 -2.314 -2.974; O 1.640 -0.698 -3.364; H 1.527 -0.596 -4.321; H 1.417 0.179 -2.961; O -2.665 2.613 -0.716; H -3.473 2.161 -0.377; H -1.964 2.431 -0.011; O 3.836 1.731 -1.126; H 4.054 0.843 -1.509; H 4.433 2.356 -1.563; O 6.349 -1.655 -3.540; H 6.330 -2.624 -3.541; H 5.542 -1.389 -3.034; O -0.568 3.508 -2.594; H -1.331 3.345 -2.007; H -0.748 2.945 -3.376; O 1.574 -4.075 -0.372; H 1.834 -4.753 -1.013; H 0.995 -3.453 -0.876; O 4.146 -0.812 -2.138; H 3.961 -1.362 -1.329; H 3.312 -0.844 -2.659; O -4.706 1.032 0.324; H -5.507 0.932 -0.213; H -4.304 0.122 0.358; O -0.864 1.458 -4.503; H -0.012 1.165 -4.863; H -1.483 1.423 -5.249"}], "run_times": ["a search by a learned potential (OrbMol-v2, with a cheap continuum), with single points by B3LYP-D4 in C-PCM water in PySCF, 3 runs (3 to 22 atoms): 18 to 451 s each on 8 vCPUs (AMD EPYC).", "relaxation of the likeliest forms by B3LYP-D4 in C-PCM water, in PySCF, 3 runs (13 to 21 atoms): 572 to 1,210 s each on 8 vCPUs (AMD EPYC).", "a search by a learned potential (OrbMol-v2, with a cheap continuum), with single points and forces by B3LYP-D4 in C-PCM water in PySCF, 2 runs (24 to 25 atoms): 745 to 789 s each on 8 vCPUs (AMD EPYC).", "relaxation of the likeliest forms by B3LYP-D4 in C-PCM water, in PySCF (3 atoms): 17 s on 4 vCPUs (AMD EPYC).", "vibrations by B3LYP-D4 in C-PCM water, in PySCF, 2 runs (2 to 3 atoms): 5 to 7 s each on 4 vCPUs (AMD EPYC).", "def2-TZVPD single points in PySCF, in four functionals in SMD water, and in ωB97M-V also in C-PCM and a vacuum, 17 runs (2 to 22 atoms): 5 to 1,427 s each on 4 vCPUs (AMD EPYC, Intel Xeon).", "vibrations by B3LYP-D4 in C-PCM water, in PySCF, 7 runs (10 to 18 atoms): 167 to 490 s each on 16 vCPUs (AMD EPYC, Intel Xeon).", "a search for forms with more bound waters by a learned potential (OrbMol-v2, with a cheap continuum), with single points by B3LYP-D4 in C-PCM water in PySCF, 2 runs (22 to 24 atoms): 163 to 343 s each on 8 vCPUs (AMD EPYC, Intel Xeon).", "a search of outer waters by a learned potential (OrbMol-v2, with a cheap continuum), 11 runs (51 to 58 atoms): 696 to 1,363 s each on 32 vCPUs (AMD EPYC, Intel Xeon).", "relaxation with outer waters by B3LYP-D4 in C-PCM water, in PySCF, 18 runs (51 to 54 atoms): 986 to 2,567 s each on 16 vCPUs (AMD EPYC, Intel Xeon).", "a search of outer waters by a learned potential (OrbMol-v2, with a cheap continuum), with a closed-shell stand-in for the centre, 11 runs (51 to 58 atoms): 711 to 2,319 s each on 32 vCPUs (AMD EPYC, Intel Xeon).", "def2-TZVPD single points in PySCF, in three functionals in SMD water, 7 runs (51 to 52 atoms): 1,472 to 1,989 s each on 16 vCPUs (AMD EPYC, Intel Xeon).", "def2-TZVPD single points in PySCF, in three functionals in SMD water, 4 runs (54 to 58 atoms): 1,082 to 1,768 s each on 32 vCPUs (AMD EPYC, Intel Xeon).", "vibrations with outer waters by B3LYP-D4 in C-PCM water, in PySCF, 35 runs (51 to 58 atoms): 1,707 to 4,174 s each on 32 vCPUs (AMD EPYC, Intel Xeon).", "relaxation of the likeliest forms by B3LYP-D4 in C-PCM water, in PySCF, 4 runs (22 to 25 atoms): 1,100 to 1,521 s each on 16 vCPUs (AMD EPYC).", "a search by a learned potential (OrbMol-v2, with a cheap continuum and a closed-shell stand-in for the centre), with single points by B3LYP-D4 in C-PCM water in PySCF (22 atoms): 480 s on 8 vCPUs (AMD EPYC).", "a search by a learned potential (OrbMol-v2, with a cheap continuum and a closed-shell stand-in for the centre), with single points and forces by B3LYP-D4 in C-PCM water in PySCF (25 atoms): 915 s on 8 vCPUs (AMD EPYC).", "relaxation with outer waters by B3LYP-D4 in C-PCM water, in PySCF, 4 runs (58 atoms): 1,782 to 3,418 s each on 32 vCPUs (AMD EPYC).", "relaxation by B3LYP-D4 in C-PCM water, in PySCF (2 atoms): 17 s on 4 vCPUs (AMD EPYC)."]}